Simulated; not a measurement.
{"formula": "Ni2Rh3Ir2", "space_group": "P-1", "property": "Mössbauer parameters", "of": {"nucleus": "193Ir"}, "method": {"name": "r²SCAN", "program": "dft", "known_error": "These runs use the DFT code's usual PAW data, as the ground state did."}, "notes": ["The hyperfine field rests on the calculated magnetic order, leaves out its orbital and dipolar parts, which can be as large, and isn't given as a value. It has hardly been tested at this nucleus, and may be several times off.", "Spin–orbit coupling is left out, which can move the gradients at and beside Ir. In our tests it moved some heavy elements' by next to nothing, and Bi's in Bi₂Se₃ by over half.", "The gradients are those of the magnetic state, whose order, uneven filling of the orbitals or slight distortion can give a site a gradient or an asymmetry that the structure's symmetry forbids."], "caution": "The crystal's structure or ground state is in some doubt; see the notes after the results.", "structure": {"cell": {"a": 4.559, "b": 4.558, "c": 4.621, "alpha": 99.61, "beta": 99.8, "gamma": 99.51}, "sites": [["Ni", "2i", 0.14, 0.5727, 0.288], ["Rh", "1a", 0, 0, 0], ["Rh", "2i", 0.4247, 0.7069, 0.8535], ["Ir", "2i", 0.2844, 0.1414, 0.5686]], "relaxed_in": "r²SCAN", "starting_structure": "a calculated one from the Alexandria database"}, "values": {"sites": {"Ir": {"isomer_shift_mm_per_s": 0.8, "quadrupole_splitting_mm_per_s": 0.48, "Vzz_1e21_V_per_m2": 3.08, "asymmetry": 0.17, "Vzz_axis": "along its bonds to Ir and Ni", "contact_hyperfine_field_T": null}}}, "ground_state": {"method": "r²SCAN", "program": "dft", "energy_above_hull_meV_per_atom": 35, "magnetic_order": "ferromagnetic", "kind_of_order_is_decided_in_this_method": false}, "notes_on_the_results": {"notes": ["The parameters are for atoms at rest. Velocities are for the γ ray of 73 keV. The splitting has the sign of eQVzz, for the ground level's tabulated quadrupole moment Q of +751 mb (Stone, IAEA, INDC(NDS)-0833, 2021).", "At Ir the calculation gives a contact hyperfine field of −18.7 T, counted as positive along the crystal's net spin moment.", "By Löwdin's projections in the DFT code, Ir's d orbitals hold 7.86 electrons, and dxy + dx²−y² − (dxz + dyz)/2 − dz² is +0.06, with z along the axis of Vzz. These counts move charge from anions to cations, so they compare only between sites with like neighbours, and to about 0.03 electron. A positive imbalance makes Vzz more positive, but uneven p orbitals, which aren't counted, often outweigh it.", "The isomer shift is against Ir metal, from the density at the nucleus by a straight line that is fitted to the measured shifts of 7 sites. So few sites make the known error itself unsure, and five of them are complex ions, which we calculated in salts of our own choice.", "The remaining notes are on the crystal's structure and ground state.", "The magnetic order is undecided, since the lowest states are too close to rank with confidence. DFT often gives a metal weak moments that the real one lacks, so this one's may not be real."]}, "run_times": {"this_property": ["r²SCAN single point with electric field gradients (7 atoms, 5,040 k-points, spin-polarised): 5.1 min on 16 vCPUs (Intel Xeon).", "r²SCAN single point with electric field gradients on a coarser k-mesh as a check (7 atoms, 2,380 k-points, spin-polarised): 3.4 min on 16 vCPUs (Intel Xeon).", "r²SCAN single point (7 atoms, 1,152 k-points, spin-polarised): 2.3 min on 16 vCPUs (AMD EPYC).", "Together these used 2.9 vCPU-hours."]}}